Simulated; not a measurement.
{"formula": "Pb2ZrTiO6", "space_group": "Cm", "property": "Seebeck coefficient against doping and temperature", "of": {"carriers": "holes"}, "method": {"name": "Boltzmann equation at a constant relaxation time, on HSE06's bands with spin–orbit coupling, as our own script fitted them to its levels and r²SCAN's", "program": "The DFT code and BoltzTraP2 26.3.1"}, "notes": ["BoltzTraP2 interpolated the bands from 592 k-points that symmetry leaves distinct, and misses further points near the edges by about 1 meV.", "Each mass is that of one parabolic band with as many holes and the same conductivity or Seebeck coefficient.", "The values without an axis are for grains of all orientations side by side. In so low a symmetry the axes are the conductivity's principal ones, which are found anew at each doping and temperature.", "While one sign of carrier conducts, the coefficient depends on how the relaxation time changes with energy, and not on its length. The second set of values has scattering in proportion to the density of states, which in doped crystals missed measurements by more, nearly always falling short, and sometimes had the wrong sign.", "Doping only moves the Fermi level in the static crystal's bands, which is crude at 10²¹ per cm³. Phonon drag and polarons are left out, and whether the crystal can be so doped or so heated isn't calculated.", "The remaining notes are on the crystal's structure and ground state.", "In a wide-gap oxide of Ti, V, Nb, Ta, Mo or W, the gap in r²SCAN is typically 0 to 15% below the measured edge of absorption, by our tests.", "With spin–orbit coupling a gap in r²SCAN is usually too narrow, so it needn't be nearer the real one than the gap without."], "caution": "Some of these results are doubtful; see the notes after them.", "values": {"net_doping_per_cm3": [1e+18, 1e+19, 1e+20, 1e+21], "seebeck_coefficient_microvolt_per_K": {"300 K": [442, 248, 87, 54], "600 K": [544, 348, 175, 97], "900 K": [630, 433, 252, 129]}, "seebeck_coefficient_with_scattering_by_density_of_states_microvolt_per_K": {"300 K": [398, 205, 52, 15], "600 K": [477, 280, 98, 12], "900 K": [530, 333, 145, 24]}, "seebeck_coefficient_by_axis_microvolt_per_K": {"best conducting": {"300 K": [445, 249, 84, 42], "600 K": [533, 336, 158, 77], "900 K": [604, 407, 224, 108]}, "second": {"300 K": [437, 244, 90, 68], "600 K": [548, 353, 184, 118], "900 K": [640, 443, 262, 152]}, "third": {"300 K": [443, 249, 93, 54], "600 K": [565, 370, 206, 96], "900 K": [672, 476, 296, 128]}}, "conductivity_over_relaxation_time_1e18_per_ohm_m_s": {"300 K": [0.045, 0.45, 4.4, 35], "600 K": [0.043, 0.43, 4.1, 34], "900 K": [0.039, 0.39, 3.8, 31]}, "conductivity_over_relaxation_time_by_axis_1e18_per_ohm_m_s": {"best conducting": {"300 K": [0.074, 0.76, 7.3, 40], "600 K": [0.07, 0.7, 6.5, 38], "900 K": [0.059, 0.58, 5.4, 35]}, "second": {"300 K": [0.034, 0.34, 3.2, 35], "600 K": [0.032, 0.32, 3.1, 34], "900 K": [0.031, 0.31, 3.0, 33]}, "third": {"300 K": [0.026, 0.26, 2.6, 30], "600 K": [0.027, 0.27, 2.8, 29], "900 K": [0.029, 0.29, 2.9, 26]}}, "fermi_level_below_the_valence_band_top_eV": {"300 K": [-0.07, 0.0, 0.11, 0.35], "600 K": [-0.19, -0.07, 0.08, 0.33], "900 K": [-0.35, -0.17, 0.03, 0.3]}, "conductivity_mass_in_electron_masses": {"300 K": [0.63, 0.62, 0.64, 0.81], "600 K": [0.65, 0.65, 0.68, 0.84], "900 K": [0.72, 0.72, 0.74, 0.9]}, "seebeck_mass_in_electron_masses": {"300 K": [0.67, 0.67, 0.66, 1.8], "600 K": [0.74, 0.74, 0.83, 1.7], "900 K": [0.96, 0.97, 1.1, 1.6]}, "highest_power_factor_over_relaxation_time_1e10_W_per_m_K2_s": {"300 K": 10, "600 K": 31, "900 K": 52}, "doping_at_that_power_factor_per_cm3": {"300 K": 1e+21, "600 K": 1e+21, "900 K": 1e+21}, "seebeck_coefficient_at_that_power_factor_microvolt_per_K": {"300 K": 55, "600 K": 97, "900 K": 129}, "with_a_coefficient_of_at_least_100_microvolt_per_K": {"highest_power_factor_over_relaxation_time_1e10_W_per_m_K2_s": {"300 K": 3.6, "600 K": 31}, "doping_at_that_power_factor_per_cm3": {"300 K": 4e+19, "600 K": 9e+20}, "seebeck_coefficient_at_that_power_factor_microvolt_per_K": {"300 K": 136, "600 K": 101}}, "gap_of_these_bands_eV": 3.64}, "structure": {"cell": {"a": 5.962, "b": 5.804, "c": 7.983, "beta": 90.44}, "sites": [["Pb", "2a", 0, 0, 0], ["Pb", "2a", 0.001, 0, 0.5207], ["Zr", "2a", 0.4454, 0, 0.2727], ["Ti", "2a", 0.4693, 0, 0.7731], ["O", "2a", 0.3984, 0, 0.0136], ["O", "2a", 0.4001, 0, 0.5399], ["O", "4b", 0.1559, 0.2506, 0.7797], ["O", "4b", 0.1641, 0.2363, 0.2844]], "relaxed_in": "r²SCAN", "starting_structure": "a calculated one from the Materials Project"}, "ground_state": {"method": "r²SCAN", "program": "dft", "energy_above_hull_meV_per_atom": 29, "magnetic_order": "none"}, "notes_on_the_results": {"notes": ["The bands are r²SCAN's, corrected by a fit to HSE06's own levels at 76 k-points. Near the edges the fit misses a point that is left out of it by about 7 meV, on average.", "The bands have a gap of 3.64 eV, against a gap of 3.00 eV in r²SCAN with spin–orbit coupling.", "Within 0.3 eV of their top, the valence bands have maxima at Γ (one valley), at the zone-boundary point k = (0.5, 0.5, 0) (one valley, 0.25 eV lower) and at the zone-boundary point k = (0.5, 0.5, 0) (one valley, 0.25 eV lower). Here k is in the reciprocal axes of the conventional cell. Valleys with a barrier of under 15 meV between them count as one.", "The highest power factor is sought among the dopings of 10¹⁷ to 10²¹ per cm³ that give the coefficient the carriers' own sign, and leave the Fermi level within 0.5 eV of the gap. At 600 and 900 K it is still rising at one of those limits. At 300 and 600 K its coefficient is under 100 μV/K in size, so the carriers' own conduction of heat would leave a poor thermoelectric.", "The remaining notes are on the crystal's structure and ground state.", "The crystal's relaxation began in space group P1 with 10 atoms in the primitive cell, and ended within 0.03 Å of the higher symmetry of space group Cm.", "Another structure of this formula, one from the Materials Project in space group P4mm, lies 8 meV per atom below the crystal."], "on_the_method": {"known_error": "In our only tests with gaps over 1 eV in r²SCAN, on three oxides and TiCoSb, whose gaps reach 2.2 eV, it fell short of all 14 measured coefficients, typically by a third."}}, "run_times": {"this_property": ["r²SCAN+SOC single point with band energies, 8 runs (10 atoms, 64 k-points): from 16 s (bands at 18 k-points) to 36 s (bands at 146 k-points) on 16 vCPUs (AMD EPYC), summing to 3.6 min.", "Gaussian-process model of a hybrid's correction to the bands, 4 runs: 4 to 6 s each on 4 vCPUs (Intel Xeon), summing to 21 s.", "HSE06+SOC single point with band energies, 3 runs (10 atoms, 32 k-points, light settings): from 89 s (bands at 18 k-points) to 2.5 min (bands at 22 k-points) on 16 vCPUs (AMD EPYC), summing to 6.1 min.", "BoltzTraP2, band interpolation and Boltzmann transport (10 atoms, 18 bands, 592 irreducible k-points): 16 s on 4 vCPUs (Intel Xeon).", "BoltzTraP2, band interpolation and search for valleys (10 atoms, 18 bands, 592 irreducible k-points): 8 s on 4 vCPUs (Intel Xeon).", "Together these used 2.6 vCPU-hours."]}}